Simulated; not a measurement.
{"formula": "C2H6N8O4", "space_group": "P-1", "property": "electric field gradients and quadrupole couplings", "method": {"name": "r²SCAN+rVV10", "program": "dft", "known_error": "In our tests on 74 crystals, 83 quadrupole couplings of various elements lay typically 10% from the measured ones, and within 25% four times in five, though small ones can be far off."}, "notes": ["The gradients are for atoms at rest. Vzz is the tensor's principal value of largest size. A coupling is the size of eQVzz/h, for the isotope's tabulated quadrupole moment Q (Stone, IAEA, INDC(NDS)-0833, 2021). A site's number counts its element's sites in the structure's order.", "Our tests had no ²H, and no ¹⁴N in a molecule. Where water or a CH₃, NH₃ or NH₄ group turns, a measured coupling is an average, and can be far smaller.", "The remaining notes are on the crystal's structure and ground state.", "In a crystal of molecules, the gap in r²SCAN+rVV10 was typically 35 to 45% narrower than by G₀W₀ in our tests."], "caution": "Some of these results are doubtful; see the notes after them.", "values": {"sites": {"C1": {"Vzz_1e21_V_per_m2": -1.73, "asymmetry": 0.49}, "C2": {"Vzz_1e21_V_per_m2": 4.75, "asymmetry": 0.07}, "H1": {"Vzz_1e21_V_per_m2": 2.47, "asymmetry": 0.19, "isotope": "2H", "quadrupole_coupling_size_MHz": 0.171, "highest_NQR_line_MHz": 0.136}, "H2": {"Vzz_1e21_V_per_m2": 3.23, "asymmetry": 0.19, "isotope": "2H", "quadrupole_coupling_size_MHz": 0.223, "highest_NQR_line_MHz": 0.178}, "H3": {"Vzz_1e21_V_per_m2": 2.74, "asymmetry": 0.08, "isotope": "2H", "quadrupole_coupling_size_MHz": 0.189, "highest_NQR_line_MHz": 0.146}, "H4": {"Vzz_1e21_V_per_m2": 3.33, "asymmetry": 0.16, "isotope": "2H", "quadrupole_coupling_size_MHz": 0.23, "highest_NQR_line_MHz": 0.181}, "H5": {"Vzz_1e21_V_per_m2": 2.68, "asymmetry": 0.08, "isotope": "2H", "quadrupole_coupling_size_MHz": 0.185, "highest_NQR_line_MHz": 0.143}, "H6": {"Vzz_1e21_V_per_m2": 2.69, "asymmetry": 0.08, "isotope": "2H", "quadrupole_coupling_size_MHz": 0.186, "highest_NQR_line_MHz": 0.143}, "O1": {"Vzz_1e21_V_per_m2": 21.6, "asymmetry": 0.6, "isotope": "17O", "quadrupole_coupling_size_MHz": 13.4, "highest_NQR_line_MHz": 3.78}, "O2": {"Vzz_1e21_V_per_m2": -21.6, "asymmetry": 0.84, "isotope": "17O", "quadrupole_coupling_size_MHz": 13.4, "highest_NQR_line_MHz": 3.63}, "O3": {"Vzz_1e21_V_per_m2": 20.7, "asymmetry": 0.92, "isotope": "17O", "quadrupole_coupling_size_MHz": 12.8, "highest_NQR_line_MHz": 3.44}, "O4": {"Vzz_1e21_V_per_m2": -21.9, "asymmetry": 0.74, "isotope": "17O", "quadrupole_coupling_size_MHz": 13.6, "highest_NQR_line_MHz": 3.75}, "N1": {"Vzz_1e21_V_per_m2": 6.48, "asymmetry": 0.97, "isotope": "14N", "quadrupole_coupling_size_MHz": 3.2, "highest_NQR_line_MHz": 3.18}, "N2": {"Vzz_1e21_V_per_m2": 8.45, "asymmetry": 0.73, "Vzz_axis": "at 24° to its shortest bond (to N)", "isotope": "14N", "quadrupole_coupling_size_MHz": 4.18, "highest_NQR_line_MHz": 3.89}, "N3": {"Vzz_1e21_V_per_m2": -7.91, "asymmetry": 0.9, "Vzz_axis": "at 50° to its shortest bond (to N)", "isotope": "14N", "quadrupole_coupling_size_MHz": 3.91, "highest_NQR_line_MHz": 3.81}, "N4": {"Vzz_1e21_V_per_m2": 4.63, "asymmetry": 0.74, "Vzz_axis": "at 32° to its shortest bond (to N)", "isotope": "14N", "quadrupole_coupling_size_MHz": 2.29, "highest_NQR_line_MHz": 2.14}, "N5": {"Vzz_1e21_V_per_m2": -8.21, "asymmetry": 0.48, "Vzz_axis": "at 87° to the line to its nearest atom, an H", "isotope": "14N", "quadrupole_coupling_size_MHz": 4.06, "highest_NQR_line_MHz": 3.53}, "N6": {"Vzz_1e21_V_per_m2": 0.71, "asymmetry": 0.76, "Vzz_axis": "at 28° to its shortest bond (to O)", "isotope": "14N", "quadrupole_coupling_size_MHz": 0.351, "highest_NQR_line_MHz": 0.33}, "N7": {"Vzz_1e21_V_per_m2": 11.1, "asymmetry": 0.32, "Vzz_axis": "at 32° to its shortest bond (to N)", "isotope": "14N", "quadrupole_coupling_size_MHz": 5.46, "highest_NQR_line_MHz": 4.53}, "N8": {"Vzz_1e21_V_per_m2": -0.56, "asymmetry": 0.29, "Vzz_axis": "at 85° to its shortest bond (to O)", "isotope": "14N", "quadrupole_coupling_size_MHz": 0.277, "highest_NQR_line_MHz": 0.228}}}, "structure": {"cell": {"a": 6.451, "b": 7.192, "c": 9.619, "alpha": 110.96, "beta": 95.98, "gamma": 105.98}, "sites": [["C", "2i", 0.067, 0.4278, 0.2891], ["C", "2i", 0.2986, 0.8305, 0.0683], ["H", "2i", 0.0805, 0.1501, 0.3288], ["H", "2i", 0.2004, 0.7397, 0.4169], ["H", "2i", 0.2083, 0.7581, 0.1355], ["H", "2i", 0.2709, 0.5804, 0.5029], ["H", "2i", 0.3561, 1.0019, 0.1239], ["H", "2i", 0.4355, 0.7715, 0.046], ["O", "2i", 0.1706, -0.0004, 0.4152], ["O", "2i", 0.3797, 0.0669, 0.6314], ["O", "2i", 0.4515, 0.6601, 0.713], ["O", "2i", 0.4904, 0.4526, 0.8237], ["N", "2i", 0.0219, 0.2204, 0.2634], ["N", "2i", 0.0434, 0.5637, 0.8332], ["N", "2i", 0.1164, 0.9011, 0.8719], ["N", "2i", 0.1491, 0.7664, 0.9232], ["N", "2i", 0.1957, 0.5945, 0.411], ["N", "2i", 0.2873, 0.1265, 0.5469], ["N", "2i", 0.2968, 0.3263, 0.574], ["N", "2i", 0.4223, 0.4814, 0.7135]], "relaxed_in": "r²SCAN+rVV10", "starting_structure": "a measured one from the Crystallography Open Database"}, "ground_state": {"method": "r²SCAN+rVV10", "program": "dft", "energy_above_hull_meV_per_atom": 570, "magnetic_order": "none"}, "notes_on_the_results": {"notes": ["By Löwdin's projections, N2's p orbital along the axis of Vzz holds 0.98 electrons, and the two across it 1.41 each on average; N5's p orbital along the axis of Vzz holds 1.68 electrons, and the two across it 1.29 each on average; N7's p orbital along the axis of Vzz holds 0.90 electrons, and the two across it 1.42 each on average. These counts move charge from anions to cations, so they compare only between sites with like neighbours, and to about 0.03 electron. In our tests such counts followed large changes of a gradient, but not always those of about 10%.", "Where the asymmetry is near 1, Vzz's sign and axis say little.", "The remaining notes are on the crystal's structure and ground state.", "Its volume ends 5% smaller than in the measured structure from which it began. The calculation leaves out thermal and zero-point expansion.", "Another structure of this formula, in space group C2/m, made of separate C₂O₂N₈ and H₃O groups, lies 130 meV per atom below the crystal."]}, "run_times": {"this_property": ["r²SCAN+rVV10 single point with electric field gradients (40 atoms, 120 k-points): 19 s on 16 vCPUs (Intel Xeon).", "r²SCAN+rVV10 single point (40 atoms, 120 k-points): 29 s on 16 vCPUs (Intel Xeon).", "Together these used 13 vCPU-minutes."]}}